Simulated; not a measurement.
{"formula": "Tl3CeCl7", "space_group": "Cm", "property": "electric field gradients and quadrupole couplings", "method": {"name": "r²SCAN+rVV10", "program": "dft", "known_error": "In our tests on 74 crystals, 83 quadrupole couplings of various elements lay typically 10% from the measured ones, and within 25% four times in five, though small ones can be far off."}, "notes": ["The gradients are for atoms at rest. Vzz is the tensor's principal value of largest size. A coupling is the size of eQVzz/h, for the isotope's tabulated quadrupole moment Q (Stone, IAEA, INDC(NDS)-0833, 2021). A site's number counts its element's sites in the structure's order.", "Spin–orbit coupling is left out, which can move the gradients at and beside Tl and Ce. In our tests it moved some heavy elements' by next to nothing, and Bi's in Bi₂Se₃ by over half.", "We haven't compared a gradient at Tl1 and Tl2 with measurement, so the known error doesn't cover it.", "The remaining notes are on the crystal's structure and ground state.", "Without spin–orbit coupling, the gap in r²SCAN+rVV10 of a halide of Tl or Pb is typically about 10% too narrow.", "With spin–orbit coupling a gap in r²SCAN+rVV10 is usually too narrow, so it needn't be nearer the real one than the gap without."], "caution": "Some of these results are doubtful; see the notes after them.", "values": {"sites": {"Tl1": {"Vzz_1e21_V_per_m2": 5.16, "asymmetry": 0.93}, "Tl2": {"Vzz_1e21_V_per_m2": -5.07, "asymmetry": 0.62}, "Ce": {"Vzz_1e21_V_per_m2": 2.45, "asymmetry": 0.85}, "Cl1": {"Vzz_1e21_V_per_m2": -4.66, "asymmetry": 0.64, "Vzz_axis": "along b", "isotope": "35Cl", "quadrupole_coupling_size_MHz": 9.21, "highest_NQR_line_MHz": 4.91}, "Cl2": {"Vzz_1e21_V_per_m2": 3.03, "asymmetry": 0.41, "Vzz_axis": "towards a neighbouring Ce", "isotope": "35Cl", "quadrupole_coupling_size_MHz": 5.99, "highest_NQR_line_MHz": 3.08}, "Cl3": {"Vzz_1e21_V_per_m2": 2.55, "asymmetry": 0.51, "Vzz_axis": "towards a neighbouring Ce", "isotope": "35Cl", "quadrupole_coupling_size_MHz": 5.03, "highest_NQR_line_MHz": 2.62}, "Cl4": {"Vzz_1e21_V_per_m2": -6.48, "asymmetry": 0.67, "Vzz_axis": "at 85° to its shortest bond (to Ce)", "isotope": "35Cl", "quadrupole_coupling_size_MHz": 12.8, "highest_NQR_line_MHz": 6.86}, "Cl5": {"Vzz_1e21_V_per_m2": -4.36, "asymmetry": 0.77, "Vzz_axis": "at 90° to its shortest bond (to Ce)", "isotope": "35Cl", "quadrupole_coupling_size_MHz": 8.61, "highest_NQR_line_MHz": 4.71}}}, "structure": {"cell": {"a": 8.968, "b": 10.507, "c": 7.331, "beta": 110.27}, "sites": [["Tl", "2a", 0, 0, 0], ["Tl", "4b", 0.0765, 0.245, 0.4477], ["Ce", "2a", 0.4957, 0, 0.9163], ["Cl", "2a", 0.1724, 0, 0.7064], ["Cl", "2a", 0.3845, 0, 0.2073], ["Cl", "2a", 0.6645, 0, 0.6769], ["Cl", "4b", 0.2256, 0.3414, 0.1409], ["Cl", "4b", 0.419, 0.2365, 0.7569]], "relaxed_in": "r²SCAN+rVV10", "starting_structure": "a calculated one from the Alexandria database"}, "ground_state": {"method": "r²SCAN+rVV10", "program": "dft", "energy_above_hull_meV_per_atom": 34, "magnetic_order": "none"}, "notes_on_the_results": {"notes": ["By Löwdin's projections, Cl1's p orbital along the axis of Vzz holds 1.84 electrons, and the two across it 1.77 each on average; Cl4's p orbital along the axis of Vzz holds 1.88 electrons, and the two across it 1.75 each on average; Cl5's p orbital along the axis of Vzz holds 1.83 electrons, and the two across it 1.77 each on average. These counts move charge from anions to cations, so they compare only between sites with like neighbours, and to about 0.03 electron. In our tests an imbalance of under 0.2 electron followed the gradient poorly.", "Where the asymmetry is near 1, Vzz's sign and axis say little.", "The remaining notes are on the crystal's structure and ground state.", "The crystal's relaxation moved far from the starting structure."]}, "run_times": {"this_property": ["r²SCAN+rVV10 single point with electric field gradients (11 atoms, 128 k-points): 30 s on 16 vCPUs (Intel Xeon).", "r²SCAN+rVV10 single point (11 atoms, 128 k-points): 34 s on 16 vCPUs (Intel Xeon).", "Together these used 17 vCPU-minutes."]}}